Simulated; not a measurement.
{"formula": "LaGa(PO4)2", "space_group": "P-3", "property": "electronic permittivity and Born charges", "method": {"name": "HSE06 perturbation theory, with the ions held, on the structure from r²SCAN", "program": "dft", "known_error": "In our tests of HSE06 on 19 crystals without moments, the electronic permittivity was typically 2% from the measured one, and at worst 35% too low."}, "notes": ["The indices and the reflectance, at normal incidence, hold well below the gap and above the vibrations, and the polarisability is by Clausius and Mossotti's relation. A single permittivity is a mean over directions, and the single index and the reflectance follow from the mean electronic permittivity. The principal indices are listed lowest first, and the birefringence is their spread.", "Tensors have x along a and y in the plane of a and b, and a Born tensor is that of the atom at its site's listed position, with a row for each direction of the field. An element's sites are numbered in the structure's order.", "The structure's stability wasn't tested in HSE06.", "The remaining notes are on the crystal's structure and ground state.", "The gap in r²SCAN is typically 20 to 30% too narrow, by our tests."], "values": {"electronic_permittivity": 3.08, "refractive_index": 1.75, "principal_refractive_indices": [1.752, 1.756, 1.756], "birefringence": 0.005, "reflectance_below_the_gap": 0.075, "electronic_polarisability_Å3_per_formula_unit": 13.9, "electronic_permittivity_tensor": [[3.08, 0, 0], [0, 3.08, 0], [0, 0, 3.07]], "born_charges_e": [{"site": "La", "mean": 4.13, "tensor": [[4.15, 0.1, 0], [-0.1, 4.15, 0], [0, 0, 4.09]]}, {"site": "Ga", "mean": 3.61, "tensor": [[3.36, 0.38, 0], [-0.38, 3.36, 0], [0, 0, 4.11]]}, {"site": "P", "mean": 3.49, "tensor": [[3.73, -0.44, 0], [0.44, 3.73, 0], [0, 0, 3.0]]}, {"site": "O1", "mean": -1.79, "tensor": [[-1.74, 0.04, 0], [-0.04, -1.74, 0], [0, 0, -1.89]]}, {"site": "O2", "mean": -1.86, "tensor": [[-1.14, -0.1, 0.05], [-0.21, -2.69, 0.37], [0.09, 0.41, -1.74]]}]}, "structure": {"cell": {"a": 4.87, "c": 6.907}, "sites": [["La", "1a", 0, 0, 0], ["Ga", "1b", 0, 0, 0.5], ["P", "2d", "1/3", "2/3", 0.255], ["O", "2d", "1/3", "2/3", 0.0326], ["O", "6g", 0.0729, 0.3366, 0.3197]], "relaxed_in": "r²SCAN", "starting_structure": "a calculated one from the Alexandria database"}, "ground_state": {"method": "r²SCAN", "program": "dft", "energy_above_hull_meV_per_atom": 40, "magnetic_order": "none"}, "run_times": {"this_property": ["HSE06 single point (12 atoms, 18 k-points): 7 s on 16 vCPUs (Intel Xeon).", "HSE06 DFPT permittivity and Born charges with their ground state (12 atoms, 18 k-points, further k-points of its own for the field's response): 30 s on 16 vCPUs (Intel Xeon).", "Together these used 9.9 vCPU-minutes."]}}